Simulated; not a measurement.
{"formula": "RbNaInI6", "space_group": "P1", "property": "relaxed structure and formation energy", "method": {"name": "r²SCAN+rVV10", "program": "dft"}, "notes": ["The values with spin–orbit coupling rest on a further run, with no atom moved. All the others leave it out.", "The hull is built from a list of measured and predicted phases of these elements, in the same method. Most of those were relaxed by a learned potential and then loosely by DFT, which in a few left the potential's cell as it was.", "The states at the Fermi level are averaged over about 0.1 eV.", "A label such as I1 counts that element's sites, in the structure's order.", "The formation energy is relative to bcc Rb, bcc Na, fcc In and solid I₂.", "Our list of phases has no other structure of this formula, so none was compared."], "caution": "Some of these results are doubtful; see the notes after them.", "structure": {"cell": {"a": 6.6, "b": 7.548, "c": 8.073, "alpha": 95.16, "beta": 90.14, "gamma": 64.21}, "sites": [["Rb", "1a", 0, 0, 0], ["Na", "1a", 0.3304, 0.3835, 0.6197], ["In", "1a", 0.7124, 0.7693, 0.4477], ["I", "1a", 0.0082, 0.4963, 0.9666], ["I", "1a", 0.1257, 0.7799, 0.4555], ["I", "1a", 0.4778, 0.0468, 0.2373], ["I", "1a", 0.5147, -0.028, 0.7495], ["I", "1a", 0.5079, 0.4983, 0.9667], ["I", "1a", 0.8119, 0.3793, 0.4481]], "relaxed_in": "r²SCAN+rVV10", "before_relaxation": {"source": "a calculated one from the Alexandria database", "space_group": "P1", "cell": {"a": 6.719, "b": 7.727, "c": 9.117, "alpha": 89.08, "beta": 89.1, "gamma": 64.4}, "sites": [["Rb", "1a", 0, 0, 0], ["Na", "1a", 0.3351, 0.4566, 0.6362], ["In", "1a", 0.6763, 0.8251, 0.4425], ["I", "1a", 0.0262, 0.5041, 0.929], ["I", "1a", 0.0921, 0.8219, 0.4322], ["I", "1a", 0.4671, 0.0592, 0.2081], ["I", "1a", 0.4835, 0.0158, 0.7], ["I", "1a", 0.5282, 0.5058, 0.9364], ["I", "1a", 0.7642, 0.4426, 0.4464]]}}, "values": {"formation_energy_eV_per_atom": -0.967, "energy_above_hull_meV_per_atom": 38, "cohesive_energy_eV_per_atom": 2.45, "band_gap_eV": 0.0, "states_at_fermi_level_per_eV_per_atom": 0.06, "unenhanced_sommerfeld_coefficient_mJ_per_K2_per_mol_of_atoms": 0.13, "density_g_per_cm3": 4.54, "volume_Å3_per_atom": 40.03, "magnetic_order": "none", "formation_energy_with_spin_orbit_eV_per_atom": -0.958, "band_gap_with_spin_orbit_eV": 0.0, "states_at_fermi_level_with_spin_orbit_per_eV_per_atom": 0.06, "dimensions_of_bonding": 3, "is_polar": true, "nearest_neighbours_Å": {"In–I": 2.72, "Na–I": 3.09, "Rb–I": 3.76}, "neighbours": {"Rb": "11 I at 3.76 to 4.50 Å [1 more I at 5.36 Å]", "Na": "7 I at 3.09 to 3.70 Å", "In": "4 I at 2.72 to 2.76 Å [InI₄, with angles of 100 to 133°]", "I1 and I5": "2 I at 3.29 to 3.31 Å, 1 Na at 3.23 to 3.33 Å and 2 Rb at 3.76 to 3.80 Å", "I2": "1 In at 2.76 Å, 1 Na at 3.12 Å and 2 Rb at 4.11 and 4.50 Å", "I3": "1 In at 2.73 Å, 1 Na at 3.66 Å and 2 Rb at 3.81 Å", "I4": "1 In at 2.75 Å, 1 Na at 3.09 Å and 2 Rb at 3.86 and 3.87 Å", "I6": "1 In at 2.72 Å, 2 Na at 3.46 and 3.70 Å and 1 Rb at 4.23 Å"}, "lowest_mixture_of_other_formulas": [{"formula": "RbInI4", "space_group": "R3c", "share_of_atoms": 0.667, "formation_energy_eV_per_atom": -1.017, "structure_is_from": "the Materials Project"}, {"formula": "NaI", "space_group": "Fm-3m", "share_of_atoms": 0.222, "formation_energy_eV_per_atom": -1.472, "structure_is_from": "the Materials Project"}, {"formula": "I2", "share_of_atoms": 0.111}], "energy_above_that_mixture_meV_per_atom": 38}, "notes_on_the_results": {"notes": ["DFT reaches this structure both by itself and after a learned potential has taken the relaxation's first steps. No distortion of lower symmetry was looked for, except any that an order of spins or orbitals brings, so the crystal may be unstable against one.", "The crystal's relaxation moved far from the starting structure.", "Through its 7 I, Na shares edges with 2 In, and corners with 2 Na and 1 In. Through its 4 I, In shares edges with 2 Na, and a corner with 1 Na. That count leaves out Rb.", "No moments survive from a start with parallel spins. The first, coarse run had moments, which died in the relaxation.", "In our runs, under 1% of the halogen-rich crystals that began from a measured structure were metals without moments. So the real crystal may distort, split its valences or take moments, and have a gap, though HSE06 seldom opened one in such a metal's own structure."], "on_the_method": {"known_error": "On compounds with a large volume per atom in our tests, it missed measured formation enthalpies by 0.06 eV per atom and volumes by 1.7% on average. Its competing phases and elements may have used any of our builds. Put on one zero, their energies agreed within 0.13 meV per atom in nine of ten, but about one magnetic run in fifty ended in another state."}}, "run_times": {"relaxation_and_ground_state": ["The learned potential PET-MAD, first guess at the structure, which DFT may not use (9 atoms): 14 s on 4 vCPUs (AMD EPYC).", "r²SCAN+rVV10 single point, 3 runs (9 atoms): from 21 s (60 k-points, light settings) to 49 s (24 k-points, spin-polarised) on 4 vCPUs (Intel Xeon), summing to 1.9 min.", "r²SCAN+rVV10 single point (9 atoms, 60 k-points, spin-polarised, light settings): 12 s on 16 vCPUs (Intel Xeon).", "r²SCAN+rVV10 relaxation, 7 runs (9 atoms): from 36 s (48 k-points, spin-polarised, 2 steps) to 90 s (120 k-points, spin-polarised, 7 steps) on 16 vCPUs (Intel Xeon), summing to 7.7 min.", "r²SCAN+rVV10 single point with band energies (9 atoms, 144 k-points, bands at 322 k-points): 41 s on 16 vCPUs (Intel Xeon).", "r²SCAN+rVV10 single point with density of states (9 atoms, 60 k-points, 480-point k-mesh for the density of states): 24 s on 16 vCPUs (Intel Xeon).", "r²SCAN+rVV10+SOC single point with density of states (9 atoms, 60 k-points, 480-point k-mesh for the density of states): 3.1 min on 16 vCPUs (Intel Xeon).", "Together these used 3.4 vCPU-hours."]}}